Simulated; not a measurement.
{"formula": "VNi", "space_group": "Pmma", "property": "magnetic ground state among collinear orders", "method": {"name": "r²SCAN", "program": "dft", "known_error": "On metals of V to Ni other than oxides and halides in our tests, it told rightly whether a magnet has a net moment or is an antiferromagnet in 82 of 96, made strong magnets' net moments 14% too large on average, and gave moments to 13 of 22 that have no magnetic order. Its competing phases and elements may have used any of our builds. Put on one zero, their energies agreed within 0.13 meV per atom in nine of ten, but about one magnetic run in fifty ended in another state."}, "notes": ["The moments are spins alone, and a site's is that within a sphere whose radius is about 0.4 of its atom's shortest bond.", "Plain r²SCAN's moments in the antiferromagnetic metals that we tested were about right where the measured ones are large, but 1 to 2 μB too high where those are about 2 μB or less. Plain r²SCAN also gives moments, small or large, to many metals that have no magnetic order."], "caution": "Some of these results are doubtful; see the notes after them.", "structure": {"cell": {"a": 4.173, "b": 2.503, "c": 4.512}, "sites": [["V", "2e", 0.25, 0, 0.1786], ["Ni", "2f", 0.25, 0.5, 0.6635]], "relaxed_in": "r²SCAN", "starting_structure": "a calculated one from the Alexandria database"}, "values": {"magnetic_order": "antiferromagnetic", "kind_of_order_is_decided_in_this_method": true, "net_moment_μB_per_formula_unit": 0.0, "site_moments_μB": {"V": [0.96, -0.96]}, "list_of_orders": [{"order": "the ground state's order (spins opposed in all of the V–V pairs at 2.50 Å and none at 3.57 Å)", "energy_meV_per_magnetic_atom": -57}, {"order": "spins opposed in all of the V–V pairs at 2.50 Å and all at 3.57 Å", "energy_meV_per_magnetic_atom": -55}, {"order": "parallel spins (0.5 μB on V)", "energy_meV_per_magnetic_atom": 0}]}, "ground_state": {"method": "r²SCAN", "program": "dft", "energy_above_hull_meV_per_atom": 9}, "notes_on_the_results": {"notes": ["By their coarse meshes of k-points, the list's energies can be several meV off.", "The crystal's relaxation began in space group P2_1/m with 4 atoms in the primitive cell, and ended within 0.03 Å of the higher symmetry of space group Pmma.", "Spins are opposed in all of the V–V pairs at 2.50 Å and in none at 2.64 Å. The spins form alternating (010) layers, 2.5 Å apart.", "This is the lowest state found from 35 collinear starts. The list's distances and energies, per V, are from rougher runs with fewer k-points, on one structure close to the final one. With the two compared states relaxed and with the full k-points, this state lies 51 meV per V below parallel spins."]}}